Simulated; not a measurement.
{"material": "amorphous SiO₂/largely crystalline HfO₂ with an oxide layer of 75% Be and 25% Ga", "family": "dipole layers between amorphous silica and largely crystalline hafnia", "design": {"dopant": "Ga", "codopant": "Be", "share": 75}, "added_cations_1e14_per_cm2": {"Be": 5.44, "Ga": 1.81}, "method": "Learned potentials made this structure. NEP89 quenched the two films, and PET-MAD relaxed them, and then, with every mass set to 25 u, melted the middle of the stack at 5000 K, held it at 3200 K for 4.5 ps, cooled it to 1400 K in 9 ps and then to 100 K, and relaxed it. r²SCAN at 500 eV (PAW, Γ point, dipole correction) then relaxed it for up to 12 steps, towards 0.12 eV/Å. Atoms tagged 0 stayed where the potentials put them, and those tagged 2 moved as one body. The undoped stacks' and crystalline oxides' values were calculated beforehand in the DFT code, with the same PAW files. A threshold shift is the vacuum step of a blank, which is the same stack with a layer of HfO₂, less this stack's.", "check_against_measurements": "This method missed its check: for six elements, differences between mean shifts were 0.32 V off, where 0.25 was allowed and predicting no change gives 0.44. That supports a large change's direction, and not its size. The other quantities are unchecked. No measured shift was compared for Be. No measured shift was compared for Ga.", "limits": "There is no silicon channel, gate metal or fixed charge, and the layer was put at the interface by hand. The potentials have no explicit long-range electrostatics. PET-MAD's energies favour large dipoles more than r²SCAN's do, so it probably exaggerates differences between layers. The slab's free faces can set its gap. The melt's height is fixed by an assumed volume for each oxide, which the added thickness mostly repeats.", "note": "This is one small glass. Its step scatters from glass to glass by 0.6 to 1.2 V, depending on the layer, so only the mean of many is a prediction. A state's shares are as the DFT code divides it among the atoms, and another division would give other shares.", "zero_of_the_shifts": "The blank only adds HfO₂ to HfO₂, which should shift nothing, yet its vacuum step lies 0.26 ± 0.05 V from that of the stack with no layer, for an unknown cause. So the zero of these shifts is unsure by about that much, and those from the blank were mostly more negative than the measured ones.", "threshold_shift_of_all_cells_V": {"mean": 0.144, "standard_error": 0.078, "cells": 127, "mean_from_the_stack_with_no_layer": 0.412}, "r2SCAN": {"vacuum_step_hafnia_less_silica_eV": -1.203, "slab_gap_eV": 4.205, "highest_filled_state_shares": {"O": 0.94, "Si": 0.0, "Hf": 0.05, "Be": 0.0, "Ga": 0.0}, "lowest_empty_state_shares": {"O": 0.5, "Si": 0.04, "Hf": 0.32, "Be": 0.03, "Ga": 0.12}, "threshold_shift_V": 0.101, "largest_force_left_eV_per_angstrom": 0.044, "dopants": {"Be": {"effective_coordination_number": 2.95, "oxygen_bond_angstrom": 1.55, "share_of_its_oxygens_on_Si": 0.36, "share_of_its_oxygens_on_Hf": 0.57}, "Ga": {"effective_coordination_number": 3.98, "oxygen_bond_angstrom": 1.898, "share_of_its_oxygens_on_Si": 0.12, "share_of_its_oxygens_on_Hf": 0.88}}, "Si_O_Si_bridges": 41, "oxygens_on_one_Si": 14, "O_O_bonds": 0}, "structure_from_the_learned_potentials": {"cell_angstrom": [10.5, 10.5, 28.0], "elements": "O Si O Si O O Si Si O Si O Si O O O O Si O O O O Si Si O O O Si O O O O O Si O O O O Si O O O O Si O O Si Si Si O O O Si O O Si O O O O O O Si Si O O O O O Si Si Si Si O O O O O Hf O Hf O Hf O O O O Hf O O O Hf O O O Hf Hf O O O O O Hf O O O Hf O O O O O Hf Hf Hf Hf Hf Hf O O Hf O O O O Hf Hf O Hf O O Hf O Hf O O O O Hf Hf Hf O O O O O O O Be Be Be O O O Ga Ga O O Be Be O Be", "tags": "11000111100000111010100001100110101010001001010000001100100111111111110012121112111122121221121111122122122212211212212221221212222211112212121111111111111111111", "positions_angstrom": [[4.094, 0.403, 16.863], [7.708, 3.08, 11.228], [5.775, 4.204, 5.665], [0.482, 7.724, 6.308], [7.397, 4.171, 7.675], [2.95, 3.453, 9.983], [5.488, 0.245, 10.864], [6.337, 10.115, 13.843], [8.861, 4.143, 10.916], [7.151, 4.893, 6.228], [1.87, 5.605, 8.544], [2.647, 4.184, 8.554], [4.549, 8.046, 6.566], [10.038, 4.964, 7.54], [7.006, 2.737, 9.792], [6.763, 3.776, 12.38], [5.738, 7.021, 10.02], [0.224, 9.252, 5.764], [7.173, 7.852, 10.044], [6.677, 8.81, 7.679], [4.901, 1.787, 11.233], [1.114, 0.074, 6.216], [10.056, 5.0, 5.908], [2.691, 8.866, 8.469], [0.391, 0.531, 7.585], [0.496, 4.48, 12.359], [3.702, 2.922, 11.316], [0.072, 7.45, 7.884], [1.223, 1.496, 5.435], [10.41, 5.955, 10.094], [0.335, 0.58, 12.17], [8.544, 4.627, 5.404], [3.235, 8.945, 10.02], [0.797, 4.043, 5.428], [2.51, 2.472, 12.372], [3.434, 2.932, 5.72], [6.715, 10.386, 9.817], [5.918, 7.465, 7.197], [4.088, 4.281, 7.818], [10.306, 6.548, 5.426], [5.849, 9.938, 12.272], [8.363, 1.619, 7.77], [0.286, 5.98, 8.564], [8.331, 1.712, 11.886], [2.669, 10.062, 6.27], [7.875, 6.184, 15.505], [9.507, 0.617, 8.392], [7.537, 9.067, 9.025], [5.611, 6.534, 8.49], [2.092, 7.518, 6.256], [8.942, 9.605, 8.497], [4.738, 3.371, 6.622], [8.887, 9.584, 11.421], [9.835, 1.124, 9.877], [7.131, 2.637, 8.159], [1.788, 3.089, 7.682], [9.239, 6.493, 12.223], [5.706, 2.26, 7.392], [6.842, 6.506, 6.26], [8.245, 4.651, 14.968], [4.129, 10.266, 10.132], [9.423, 0.614, 11.352], [5.649, 4.98, 12.353], [6.018, 5.848, 11.049], [4.245, 4.243, 12.07], [4.309, 7.746, 10.378], [2.551, 0.059, 13.414], [2.027, 9.114, 11.132], [1.443, 9.908, 12.466], [9.906, 5.242, 11.456], [1.808, 2.898, 6.044], [3.081, 8.616, 6.904], [0.215, 1.189, 17.416], [2.035, 8.96, 22.592], [8.667, 2.755, 18.558], [5.536, 8.958, 22.588], [5.567, 10.464, 18.951], [10.283, 4.309, 15.412], [1.472, 3.559, 14.596], [3.786, 2.56, 22.154], [2.018, 5.682, 18.84], [3.651, 1.51, 18.494], [5.556, 5.39, 18.792], [0.475, 8.763, 13.305], [3.789, 4.03, 20.763], [7.288, 4.028, 20.772], [4.634, 7.11, 15.071], [2.045, 6.517, 22.536], [4.416, 7.684, 17.162], [0.285, 4.032, 20.775], [7.285, 2.556, 22.159], [8.067, 7.346, 14.446], [3.49, 5.572, 15.891], [9.035, 6.516, 22.543], [0.111, 6.386, 18.325], [0.201, 2.66, 18.635], [1.181, 7.913, 17.265], [8.98, 5.407, 19.051], [9.578, 8.098, 18.68], [2.039, 3.708, 22.584], [7.29, 1.303, 20.572], [5.494, 9.552, 17.132], [3.794, 6.558, 20.578], [0.278, 1.306, 20.577], [8.851, 6.322, 16.818], [5.538, 5.147, 21.06], [0.283, 9.278, 20.778], [7.289, 6.556, 20.581], [6.434, 6.214, 16.274], [3.784, 9.278, 20.771], [9.034, 3.707, 22.592], [3.779, 5.855, 17.94], [1.04, 7.987, 15.251], [3.787, 7.809, 22.165], [0.334, 9.78, 18.014], [0.286, 7.811, 22.172], [9.036, 5.148, 21.068], [2.134, 2.684, 18.929], [5.537, 1.264, 22.524], [7.286, 7.808, 22.168], [3.785, 1.303, 20.572], [0.353, 6.168, 15.049], [7.288, 9.275, 20.774], [5.537, 6.514, 22.538], [9.014, 8.281, 12.933], [0.284, 2.56, 22.162], [5.603, 2.467, 18.449], [5.537, 10.392, 21.055], [0.288, 6.559, 20.586], [9.034, 8.959, 22.596], [2.034, 10.395, 21.061], [5.533, 3.706, 22.585], [7.305, 6.356, 18.331], [2.056, 10.38, 18.919], [6.18, 3.093, 15.88], [0.277, 4.308, 17.29], [2.034, 1.268, 22.529], [9.034, 10.395, 21.062], [7.32, 1.409, 18.496], [2.039, 5.148, 21.062], [3.828, 3.575, 17.236], [9.032, 1.265, 22.535], [3.836, 2.359, 14.623], [8.873, 10.378, 18.932], [6.066, 1.101, 14.251], [7.268, 0.235, 16.763], [8.901, 2.264, 15.316], [1.478, 3.535, 12.969], [2.989, 1.504, 13.582], [7.638, 3.184, 15.32], [5.63, 9.016, 14.908], [10.159, 9.625, 15.947], [7.992, 9.938, 14.004], [3.1, 3.774, 15.524], [8.764, 0.389, 15.546], [2.881, 7.895, 14.651], [5.432, 5.93, 13.637], [5.317, 2.124, 14.973], [8.283, 8.928, 18.74], [7.005, 8.296, 18.161], [5.369, 3.274, 17.181]]}, "structure_after_r2SCAN": {"cell_angstrom": [10.5, 10.5, 28.0], "elements": "O Si O Si O O Si Si O Si O Si O O O O Si O O O O Si Si O O O Si O O O O O Si O O O O Si O O O O Si O O Si Si Si O O O Si O O Si O O O O O O Si Si O O O O O Si Si Si Si O O O O O Hf O Hf O Hf O O O O Hf O O O Hf O O O Hf Hf O O O O O Hf O O O Hf O O O O O Hf Hf Hf Hf Hf Hf O O Hf O O O O Hf Hf O Hf O O Hf O Hf O O O O Hf Hf Hf O O O O O O O Be Be Be O O O Ga Ga O O Be Be O Be", "tags": "11000111100000111010100001100110101010001001010000001100100111111111110012121112111122121221121111122122122212211212212221221212222211112212121111111111111111111", "positions_angstrom": [[4.265, 0.347, 16.608], [7.743, 3.014, 11.191], [5.775, 4.204, 5.665], [0.482, 7.724, 6.308], [7.397, 4.171, 7.675], [2.953, 3.454, 9.971], [5.53, 0.238, 10.791], [6.457, 10.092, 13.707], [8.897, 4.059, 10.849], [7.151, 4.893, 6.228], [1.87, 5.605, 8.544], [2.647, 4.184, 8.554], [4.549, 8.046, 6.566], [10.038, 4.964, 7.54], [6.995, 2.707, 9.779], [6.796, 3.704, 12.33], [5.741, 7.004, 10.016], [0.224, 9.252, 5.764], [7.157, 7.864, 10.057], [6.677, 8.81, 7.679], [4.924, 1.759, 11.168], [1.114, 0.074, 6.216], [10.056, 5.0, 5.908], [2.691, 8.866, 8.469], [0.391, 0.531, 7.585], [0.464, 4.374, 12.375], [3.731, 2.886, 11.267], [0.072, 7.45, 7.884], [1.223, 1.496, 5.435], [10.441, 5.904, 10.097], [0.348, 0.564, 12.17], [8.544, 4.627, 5.404], [3.275, 8.937, 9.995], [0.797, 4.043, 5.428], [2.544, 2.397, 12.291], [3.434, 2.932, 5.72], [6.765, 10.416, 9.756], [5.918, 7.465, 7.197], [4.088, 4.281, 7.818], [10.306, 6.548, 5.426], [5.906, 9.903, 12.164], [8.363, 1.619, 7.77], [0.286, 5.98, 8.564], [8.348, 1.646, 11.852], [2.669, 10.062, 6.27], [7.942, 6.09, 15.282], [9.507, 0.617, 8.392], [7.537, 9.067, 9.025], [5.611, 6.534, 8.49], [2.092, 7.518, 6.256], [8.942, 9.605, 8.497], [4.738, 3.371, 6.622], [8.961, 9.536, 11.301], [9.875, 1.138, 9.861], [7.131, 2.637, 8.159], [1.788, 3.089, 7.682], [9.233, 6.4, 12.182], [5.706, 2.26, 7.392], [6.842, 6.506, 6.26], [8.32, 4.59, 14.682], [4.203, 10.235, 10.032], [9.462, 0.577, 11.315], [5.7, 4.909, 12.267], [6.048, 5.764, 10.952], [4.276, 4.196, 12.038], [4.316, 7.722, 10.4], [2.562, 0.04, 13.407], [2.076, 9.157, 11.086], [1.478, 9.902, 12.427], [9.914, 5.158, 11.432], [1.808, 2.898, 6.044], [3.081, 8.616, 6.904], [0.323, 1.057, 17.152], [2.176, 8.819, 22.331], [8.822, 2.644, 18.354], [5.676, 8.817, 22.327], [5.7, 10.372, 18.707], [10.357, 4.242, 15.173], [1.592, 3.465, 14.488], [3.926, 2.419, 21.893], [2.142, 5.533, 18.6], [3.828, 1.42, 18.25], [5.711, 5.276, 18.56], [0.54, 8.693, 13.165], [3.929, 3.889, 20.502], [7.428, 3.888, 20.511], [4.731, 7.077, 14.905], [2.184, 6.376, 22.275], [4.551, 7.634, 16.966], [0.425, 3.892, 20.514], [7.425, 2.415, 21.898], [8.104, 7.336, 14.319], [3.559, 5.563, 15.713], [9.175, 6.375, 22.282], [0.249, 6.242, 18.066], [0.349, 2.539, 18.365], [1.348, 7.808, 17.061], [9.121, 5.284, 18.798], [9.701, 7.959, 18.408], [2.179, 3.568, 22.323], [7.43, 1.163, 20.311], [5.645, 9.468, 16.904], [3.934, 6.417, 20.317], [0.418, 1.166, 20.316], [8.964, 6.166, 16.564], [5.678, 5.006, 20.799], [0.423, 9.137, 20.517], [7.429, 6.415, 20.32], [6.526, 6.101, 16.088], [3.924, 9.137, 20.51], [9.174, 3.566, 22.331], [3.919, 5.791, 17.77], [1.192, 7.896, 15.055], [3.927, 7.668, 21.904], [0.481, 9.651, 17.789], [0.426, 7.671, 21.91], [9.176, 5.007, 20.807], [2.279, 2.551, 18.655], [5.677, 1.123, 22.263], [7.426, 7.667, 21.907], [3.925, 1.162, 20.311], [0.476, 6.105, 14.851], [7.428, 9.135, 20.513], [5.677, 6.373, 22.276], [9.08, 8.229, 12.813], [0.424, 2.419, 21.901], [5.758, 2.393, 18.262], [5.677, 10.251, 20.794], [0.428, 6.418, 20.325], [9.174, 8.818, 22.335], [2.174, 10.254, 20.8], [5.673, 3.565, 22.324], [7.451, 6.259, 18.1], [2.201, 10.257, 18.664], [6.334, 3.047, 15.727], [0.386, 4.199, 17.045], [2.174, 1.127, 22.268], [9.174, 10.255, 20.801], [7.465, 1.322, 18.26], [2.179, 5.008, 20.801], [4.01, 3.582, 17.062], [9.172, 1.124, 22.274], [3.968, 2.337, 14.483], [9.013, 10.254, 18.676], [6.191, 1.078, 14.102], [7.434, 0.158, 16.536], [9.045, 2.228, 15.107], [1.52, 3.438, 12.893], [3.055, 1.473, 13.527], [7.756, 3.123, 15.088], [5.756, 8.974, 14.736], [10.299, 9.503, 15.737], [8.111, 9.908, 13.838], [3.226, 3.752, 15.378], [8.956, 0.344, 15.374], [3.012, 7.844, 14.389], [5.557, 5.883, 13.525], [5.442, 2.088, 14.844], [8.44, 8.819, 18.429], [7.148, 8.199, 17.901], [5.546, 3.277, 17.04]]}, "run_times": ["melt and quench of 2 cells with the learned potential PET-MAD, 64 runs (161 atoms): 1,880 to 5,848 s each on 4 vCPUs (AMD EPYC, Intel Xeon).", "r²SCAN relaxation, 127 runs (161 atoms): 128 to 845 s each on 16 vCPUs (AMD EPYC, Intel Xeon).", "HSE06 single point, 4 runs (161 atoms): 317 to 617 s each on 16 vCPUs (AMD EPYC)."]}